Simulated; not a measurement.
{"material": "amorphous SiO₂/largely crystalline HfO₂ with an oxide layer of 75% Dy and 25% Tl", "family": "dipole layers between amorphous silica and largely crystalline hafnia", "design": {"dopant": "Tl", "codopant": "Dy", "share": 75}, "added_cations_1e14_per_cm2": {"Dy": 5.44, "Tl": 1.81}, "method": "Learned potentials made this structure. NEP89 quenched the two films, and PET-MAD relaxed them, and then, with every mass set to 25 u, melted the middle of the stack at 5000 K, held it at 3200 K for 4.5 ps, cooled it to 1400 K in 9 ps and then to 100 K, and relaxed it. r²SCAN in our DFT code at 500 eV (PAW, Γ point, dipole correction) then relaxed it for up to 12 steps, towards 0.12 eV/Å. Atoms tagged 0 stayed where the potentials put them, and those tagged 2 moved as one body. The undoped stacks' and crystalline oxides' values were calculated beforehand in our DFT code, with the same PAW files. A threshold shift is the vacuum step of a blank, which is the same stack with a layer of HfO₂, less this stack's. The learned potential is poor for open 4f shells, so it melted Y in place of Dy, and only the DFT relaxation tells the two apart. There Dy is trivalent, with its 4f electrons held in the core, so their levels are left out of the gap.", "check_against_measurements": "This method missed its check: for six elements, differences between mean shifts were 0.32 V off, where 0.25 was allowed and predicting no change gives 0.44. That supports a large change's direction, and not its size. The other quantities are unchecked. Measured with Dy alone, in other stacks: about −0.25 V from a 1 nm cap, of which an unknown share reached the interface (Van Elshocht et al., Journal of Vacuum Science and Technology B 27, 209, 2009). No measured shift was compared for Tl.", "limits": "There is no silicon channel, gate metal or fixed charge, and the layer was put at the interface by hand. The potentials have no explicit long-range electrostatics. PET-MAD's energies favour large dipoles more than r²SCAN's do, so it probably exaggerates differences between layers. The slab's free faces can set its gap. The melt's height is fixed by an assumed volume for each oxide, which the added thickness mostly repeats.", "note": "This is one small glass. Its step scatters from glass to glass by 0.6 to 1.2 V, depending on the layer, so only the mean of many is a prediction. A state's shares are as our DFT code divides it among the atoms, and another division would give other shares.", "caution": "Some of these results are doubtful; see the notes after them.", "zero_of_the_shifts": "The blank only adds HfO₂ to HfO₂, which should shift nothing, yet its vacuum step lies 0.26 ± 0.05 V from that of the stack with no layer, for an unknown cause. So the zero of these shifts is unsure by about that much, and those from the blank were mostly more negative than the measured ones.", "threshold_shift_of_all_cells_V": {"mean": -0.504, "standard_error": 0.078, "cells": 124, "mean_from_the_stack_with_no_layer": -0.222}, "r2SCAN": {"vacuum_step_hafnia_less_silica_eV": 0.172, "slab_gap_eV": 4.008, "highest_filled_state_shares": {"Si": 0.01, "O": 0.64, "Hf": 0.03, "Dy": 0.01, "Tl": 0.31}, "lowest_empty_state_shares": {"Si": 0.21, "O": 0.71, "Hf": 0.0, "Dy": 0.06, "Tl": 0.02}, "threshold_shift_V": -2.089, "largest_force_left_eV_per_angstrom": 0.044, "dopants": {"Dy": {"effective_coordination_number": 4.91, "oxygen_bond_angstrom": 2.25, "share_of_its_oxygens_on_Si": 0.58, "share_of_its_oxygens_on_Hf": 0.46}, "Tl": {"effective_coordination_number": 6.29, "oxygen_bond_angstrom": 2.847, "share_of_its_oxygens_on_Si": 0.58, "share_of_its_oxygens_on_Hf": 0.75}}, "Si_O_Si_bridges": 41, "oxygens_on_one_Si": 15, "O_O_bonds": 0}, "structure_from_the_learned_potentials": {"cell_angstrom": [10.5, 10.5, 29.0], "elements": "Si Si O O Si O Si O O O O O Si O O O Si O O O O Si O O Si O O O O O Si O O O O O O Si O O Si O O O Si O O O O O O Si O Si O O O Si O Si Si O Si Si Si Si Si O Si O Si O O O O Hf O Hf O O Hf O O Hf Hf Hf O Hf Hf O Hf O O O O O O O O Hf Hf O O O Hf Hf O Hf O O O O O Hf O O Hf Hf O O O Hf O O O O O Hf O O O Hf Hf O O O O Hf Hf Hf O O O O O Dy O O O Dy O O Dy Dy O O Tl O Tl O Dy Dy", "tags": "111011001010100101001111001110011000111011100111001000000111101000000110222122221111121121111222212122212212221121122211112111211122212211212121111111111111111111", "positions_angstrom": [[8.874, 5.94, 16.441], [9.838, 4.259, 11.672], [9.102, 7.926, 9.92], [8.092, 8.083, 7.724], [0.152, 2.731, 9.098], [4.95, 8.707, 10.022], [3.524, 4.917, 7.749], [3.116, 3.634, 6.805], [2.408, 9.476, 10.598], [4.098, 6.416, 5.257], [4.339, 3.056, 11.383], [0.769, 2.7, 5.828], [1.827, 9.473, 12.15], [2.774, 8.664, 6.227], [2.64, 6.227, 7.39], [7.518, 1.166, 9.653], [5.498, 5.743, 5.89], [10.401, 4.005, 10.102], [1.29, 6.825, 5.302], [4.812, 10.078, 5.821], [4.451, 0.496, 10.918], [4.828, 3.498, 9.912], [0.137, 5.504, 12.419], [3.898, 1.594, 13.411], [6.309, 0.128, 6.016], [5.06, 5.32, 7.396], [3.483, 6.658, 11.146], [5.332, 7.629, 12.568], [3.652, 4.437, 9.287], [6.863, 2.955, 7.459], [2.055, 2.389, 6.784], [5.089, 2.184, 8.992], [1.201, 0.469, 12.376], [10.346, 6.828, 7.643], [1.585, 2.335, 8.342], [8.13, 5.674, 8.737], [0.462, 2.91, 12.359], [7.936, 1.956, 12.761], [6.412, 1.625, 12.287], [6.619, 6.899, 5.833], [0.036, 1.42, 11.761], [10.478, 1.46, 10.124], [6.259, 6.676, 10.35], [3.594, 10.123, 8.256], [2.75, 7.057, 5.996], [8.472, 5.477, 11.217], [6.322, 4.147, 10.05], [7.398, 6.651, 16.595], [6.418, 1.572, 5.256], [9.166, 7.465, 5.402], [9.091, 0.873, 12.277], [3.431, 10.082, 6.65], [10.021, 4.987, 5.891], [7.791, 7.989, 6.116], [2.642, 0.963, 6.286], [6.151, 4.342, 5.282], [6.517, 0.387, 7.601], [4.905, 7.334, 11.031], [10.031, 8.872, 17.971], [3.792, 9.905, 9.896], [4.791, 1.625, 12.088], [9.66, 3.036, 7.811], [7.28, 5.428, 10.108], [9.029, 7.041, 8.563], [10.364, 6.546, 6.032], [6.956, 3.012, 5.826], [6.589, 1.735, 8.486], [8.534, 3.008, 5.429], [9.867, 3.431, 6.237], [8.524, 3.342, 12.145], [6.585, 8.474, 13.229], [7.341, 9.453, 5.563], [5.957, 7.336, 23.738], [8.35, 9.084, 21.73], [3.15, 0.335, 23.685], [5.396, 3.76, 18.397], [5.628, 2.085, 21.927], [9.766, 0.332, 22.216], [5.957, 0.336, 23.738], [3.1, 9.086, 21.728], [0.969, 7.68, 17.29], [6.554, 1.03, 16.652], [4.162, 5.422, 17.936], [2.84, 2.198, 19.592], [3.07, 5.514, 16.029], [7.101, 9.084, 23.315], [4.225, 3.899, 20.11], [8.566, 1.917, 19.552], [4.515, 7.335, 22.211], [10.011, 6.97, 15.925], [3.374, 8.905, 19.264], [2.865, 8.97, 13.278], [4.726, 6.918, 16.042], [5.628, 5.584, 21.926], [3.099, 2.086, 21.728], [0.708, 0.332, 23.741], [3.099, 5.588, 21.729], [9.286, 3.818, 20.047], [8.398, 3.836, 23.69], [8.432, 5.75, 19.638], [1.853, 5.582, 23.316], [5.957, 3.836, 23.739], [0.378, 9.084, 21.928], [1.862, 7.525, 19.338], [7.102, 5.584, 23.316], [1.852, 2.083, 23.316], [6.078, 3.808, 16.51], [7.102, 2.084, 23.316], [0.707, 3.833, 23.744], [3.148, 3.835, 23.684], [9.657, 7.266, 20.188], [6.595, 5.305, 18.967], [8.349, 2.086, 21.731], [5.867, 6.99, 17.896], [2.173, 7.18, 15.332], [3.149, 7.336, 23.687], [9.765, 7.333, 22.216], [4.516, 3.836, 22.212], [2.01, 3.642, 15.934], [1.689, 5.752, 17.562], [1.756, 4.025, 19.566], [2.819, 5.688, 19.524], [0.377, 5.583, 21.929], [5.097, 9.062, 17.946], [9.454, 5.49, 17.938], [2.557, 9.0, 17.327], [0.377, 2.083, 21.931], [7.674, 2.691, 16.168], [4.211, 2.106, 18.076], [4.048, 0.279, 19.923], [0.709, 7.333, 23.741], [1.854, 9.082, 23.315], [9.765, 3.833, 22.217], [6.633, 2.381, 19.179], [8.398, 7.335, 23.69], [8.398, 0.334, 23.688], [7.441, 0.015, 19.146], [8.843, 9.054, 19.526], [4.517, 0.336, 22.213], [5.717, 0.568, 18.328], [5.627, 9.086, 21.925], [9.717, 0.362, 20.152], [8.349, 5.587, 21.731], [7.396, 7.665, 19.08], [3.149, 4.998, 13.981], [0.54, 3.614, 17.73], [7.962, 2.005, 14.355], [1.334, 1.742, 18.543], [0.672, 8.33, 12.221], [3.9, 8.785, 15.386], [7.752, 7.453, 13.735], [5.904, 9.305, 14.413], [9.228, 7.386, 12.13], [7.354, 9.512, 9.846], [8.726, 4.497, 15.696], [4.416, 7.282, 19.882], [6.362, 5.295, 14.246], [9.057, 2.37, 17.622], [8.274, 9.42, 15.816], [7.379, 9.113, 11.914], [2.158, 6.655, 12.925], [2.34, 3.024, 13.889]]}, "structure_after_r2SCAN": {"cell_angstrom": [10.5, 10.5, 29.0], "elements": "Si Si O O Si O Si O O O O O Si O O O Si O O O O Si O O Si O O O O O Si O O O O O O Si O O Si O O O Si O O O O O O Si O Si O O O Si O Si Si O Si Si Si Si Si O Si O Si O O O O Hf O Hf O O Hf O O Hf Hf Hf O Hf Hf O Hf O O O O O O O O Hf Hf O O O Hf Hf O Hf O O O O O Hf O O Hf Hf O O O Hf O O O O O Hf O O O Hf Hf O O O O Hf Hf Hf O O O O O Dy O O O Dy O O Dy Dy O O Tl O Tl O Dy Dy", "tags": "111011001010100101001111001110011000111011100111001000000111101000000110222122221111121121111222212122212212221121122211112111211122212211212121111111111111111111", "positions_angstrom": [[8.912, 5.654, 15.964], [9.832, 4.134, 11.601], [9.104, 7.89, 9.933], [8.092, 8.083, 7.724], [0.159, 2.698, 9.06], [4.966, 8.628, 9.939], [3.524, 4.917, 7.749], [3.116, 3.634, 6.805], [2.412, 9.387, 10.516], [4.098, 6.416, 5.257], [4.321, 2.936, 11.352], [0.769, 2.7, 5.828], [1.822, 9.356, 12.059], [2.774, 8.664, 6.227], [2.64, 6.227, 7.39], [7.544, 1.182, 9.631], [5.498, 5.743, 5.89], [10.446, 3.96, 10.053], [1.29, 6.825, 5.302], [4.812, 10.078, 5.821], [4.503, 0.402, 10.817], [4.805, 3.449, 9.899], [0.141, 5.364, 12.345], [3.953, 1.363, 13.324], [6.309, 0.128, 6.016], [5.06, 5.32, 7.396], [3.477, 6.575, 10.966], [5.238, 7.556, 12.493], [3.638, 4.392, 9.272], [6.863, 2.955, 7.459], [2.055, 2.389, 6.784], [5.076, 2.157, 8.955], [1.223, 0.376, 12.271], [10.346, 6.828, 7.643], [1.585, 2.335, 8.342], [8.13, 5.674, 8.737], [0.416, 2.757, 12.24], [7.988, 1.744, 12.522], [6.434, 1.496, 12.16], [6.619, 6.899, 5.833], [0.044, 1.275, 11.605], [10.507, 1.366, 9.984], [6.287, 6.632, 10.33], [3.594, 10.123, 8.256], [2.75, 7.057, 5.996], [8.471, 5.354, 11.191], [6.292, 4.107, 10.036], [7.444, 6.34, 16.19], [6.418, 1.572, 5.256], [9.166, 7.465, 5.402], [9.089, 0.641, 11.962], [3.431, 10.082, 6.65], [10.021, 4.987, 5.891], [7.791, 7.989, 6.116], [2.642, 0.963, 6.286], [6.151, 4.342, 5.282], [6.517, 0.387, 7.601], [4.894, 7.262, 10.939], [10.023, 8.546, 17.48], [3.805, 9.813, 9.85], [4.821, 1.488, 12.007], [9.66, 3.036, 7.811], [7.276, 5.373, 10.091], [9.029, 7.041, 8.563], [10.364, 6.546, 6.032], [6.956, 3.012, 5.826], [6.589, 1.735, 8.486], [8.534, 3.008, 5.429], [9.867, 3.431, 6.237], [8.525, 3.155, 11.938], [6.543, 8.313, 13.159], [7.341, 9.453, 5.563], [6.046, 6.974, 23.256], [8.438, 8.723, 21.248], [3.239, -0.027, 23.203], [5.455, 3.425, 17.938], [5.717, 1.724, 21.445], [9.855, -0.03, 21.734], [6.046, -0.026, 23.256], [3.189, 8.725, 21.246], [0.996, 7.355, 16.891], [6.707, 0.706, 16.243], [4.209, 5.071, 17.51], [2.93, 1.836, 19.126], [3.115, 5.227, 15.671], [7.19, 8.723, 22.833], [4.307, 3.535, 19.641], [8.652, 1.565, 19.099], [4.604, 6.974, 21.729], [10.057, 6.67, 15.431], [3.422, 8.572, 18.874], [2.867, 8.856, 13.156], [4.757, 6.607, 15.649], [5.717, 5.223, 21.444], [3.188, 1.725, 21.247], [0.797, -0.03, 23.259], [3.188, 5.227, 21.247], [9.402, 3.477, 19.555], [8.487, 3.475, 23.208], [8.501, 5.402, 19.164], [1.942, 5.221, 22.834], [6.046, 3.475, 23.258], [0.467, 8.722, 21.446], [1.925, 7.182, 18.939], [7.191, 5.223, 22.834], [1.942, 1.721, 22.834], [6.092, 3.496, 16.04], [7.191, 1.723, 22.834], [0.796, 3.472, 23.262], [3.237, 3.474, 23.202], [9.73, 6.915, 19.696], [6.66, 4.958, 18.508], [8.438, 1.725, 21.25], [5.927, 6.66, 17.477], [2.207, 6.921, 15.022], [3.238, 6.974, 23.205], [9.854, 6.971, 21.734], [4.605, 3.475, 21.73], [2.092, 3.342, 15.618], [1.722, 5.432, 17.178], [1.847, 3.662, 19.144], [2.88, 5.345, 19.099], [0.466, 5.222, 21.447], [5.115, 8.749, 17.488], [9.514, 5.178, 17.446], [2.538, 8.726, 16.988], [0.466, 1.722, 21.449], [7.748, 2.429, 15.823], [4.308, 1.736, 17.617], [4.146, -0.058, 19.486], [0.798, 6.971, 23.259], [1.943, 8.72, 22.833], [9.854, 3.471, 21.735], [6.752, 2.085, 18.659], [8.487, 6.974, 23.208], [8.487, -0.028, 23.206], [7.488, -0.31, 18.757], [8.882, 8.707, 19.082], [4.606, -0.025, 21.731], [5.797, 0.227, 17.87], [5.716, 8.724, 21.443], [9.806, 0.001, 19.667], [8.438, 5.226, 21.249], [7.436, 7.329, 18.666], [3.138, 4.756, 13.646], [0.606, 3.296, 17.36], [8.192, 1.661, 14.094], [1.429, 1.385, 18.078], [0.662, 8.231, 12.116], [3.944, 8.555, 15.177], [7.663, 7.215, 13.567], [5.941, 9.151, 14.364], [9.246, 7.231, 12.129], [7.392, 9.513, 9.881], [8.724, 4.229, 15.194], [4.485, 6.932, 19.42], [6.306, 5.003, 13.87], [9.179, 2.051, 17.186], [8.541, 9.408, 15.378], [7.316, 9.038, 11.893], [2.148, 6.494, 12.745], [2.343, 2.77, 13.6]]}, "notes_on_the_results": {"known_limit": "Where our DFT code holds a lanthanide's 4f shell in the core, it uses pslibrary's PAW files with an added f projector. That projector was set by agreement with VASP, so a repeat in VASP isn't wholly independent. "}, "run_times": ["melt and quench of 2 cells with the learned potential PET-MAD, 64 runs (162 atoms): 2,609 to 7,715 s each on 4 vCPUs (AMD EPYC, Intel Xeon).", "r²SCAN relaxation in our DFT code, 124 runs (162 atoms): 99 to 851 s each on 16 vCPUs (AMD EPYC, Intel Xeon).", "HSE06 single point in our DFT code, 4 runs (162 atoms): 441 to 795 s each on 16 vCPUs (AMD EPYC, Intel Xeon)."]}